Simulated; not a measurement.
{"formula": "Sc10Al3Sb3", "space_group": "P-62m", "property": "magnetic moments under pressure", "method": {"name": "r²SCAN, from cells of slightly less and more volume with the shape and atoms relaxed, at 0 K", "program": "dft", "known_error": "In our tests of r²SCAN on three strongly magnetic metals, the net moment's fall with pressure was within 12% of the measured one in two of them, but three times too small in YFe₂, and in 29 crystals whose d ln m/d ln V was 1 or more, another meta-GGA found no magnetic order in half, and typically differed by a factor of two in the rest."}, "notes": ["The values leave out spin–orbit coupling."], "caution": "The crystal's structure or ground state is in some doubt; see the notes after the results.", "structure": {"cell": {"a": 8.3, "c": 6}, "sites": [["Sc", "3f", 0.2375, 0, 0], ["Sc", "3g", 0.7637, 0, 0.5], ["Sc", "4h", "1/3", "2/3", 0.2406], ["Al", "3f", 0.6053, 0, 0], ["Sb", "3g", 0.3979, 0, 0.5]], "relaxed_in": "r²SCAN", "starting_structure": "a guess, made by putting other elements into another crystal's structure, and relaxing or resizing it with learned potentials"}, "values": {"log_moment_slope_with_log_volume": 7.17, "hydrostatic_bulk_modulus_GPa": 75.8}, "ground_state": {"method": "r²SCAN", "program": "dft", "energy_above_hull_meV_per_atom": 13, "magnetic_order": "ferromagnetic", "kind_of_order_is_decided_in_this_method": false}, "notes_on_the_results": {"notes": ["With 2% less and more volume (steps of 0.02 in ln V), and the shape and atoms relaxed, in the same magnetic order, the pressure changes by +1.58 and −1.45 GPa, which is a bulk modulus of 75.8 GPa. Each 1% of volume changes a by 0.28% and c by 0.44%.", "The integral of the spin density's size, which is 0.07 μB per atom, changes by −15.12% when squeezed and by +13.57% when stretched, so d ln m/d ln V is 7.17. The net moment changes by −0.131 and +0.116 μB per formula unit.", "The remaining notes are on the crystal's structure and ground state.", "The magnetic order is undecided, since the lowest states are too close to rank with confidence. DFT often gives a metal weak moments that the real one lacks, so this one's may not be real."]}, "run_times": {"this_property": ["r²SCAN relaxation in a fixed cell, 5 runs (16 atoms, 324 k-points, spin-polarised): from 55 s (1 step) to 1.7 min (4 steps) on 16 vCPUs (AMD EPYC), summing to 6.7 min."]}}